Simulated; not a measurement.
{"formula": "NaPbCl3", "space_group": "Cmcm", "property": "orbital make-up of the electronic states", "method": {"name": "r²SCAN+rVV10, with Löwdin's projections of the states", "program": "our DFT code", "known_error": "In our tests on 61 crystals, our DFT code and VASP agreed within 0.05 eV on a centre and 1 point on a share nine times in ten, but another choice of orbitals often changes a share by 10 to 60% of itself, and typically moves a centre by 0.1 eV, or by 0.3 for an early metal's d and 0.7 for a metal's p."}, "notes": ["Our DFT code projects the states on free atoms' orbitals, made orthogonal by Löwdin's method, and our own script averages over energy, so counts and shares are approximate.", "A shell's centre is the mean energy of the middle 80% of its filled states, over all its element's atoms, and its marks are the means around their 10% and 90% points. Its count includes its share of the bonds, so a formally empty shell has one too.", "Energies are from the valence-band top, and states are counted down to −17 eV. A shell may have gaps between its marks, so its centre is a mean and needn't be a level. Weight in a distant band can pull a mark far out, and the centre too.", "The shares of the highest filled and the lowest empty state are means over any states that are degenerate with them. Those within 0.3 eV can differ, since a flatter band nearby can outweigh that state.", "The rest of the states lies in shells that aren't named, such as most elements' outer s, or in no orbital, as between the atoms. Most metals' empty p shells aren't projected on, so their neighbours' counts and shares take in part of that weight.", "These states are calculated without spin–orbit coupling, which would split Pb 6p.", "The remaining notes are on the crystal's structure and ground state.", "Without spin–orbit coupling, the gap in r²SCAN+rVV10 of a halide of Tl or Pb is typically about 10% too narrow.", "With spin–orbit coupling a gap in r²SCAN+rVV10 is usually too narrow, so it needn't be nearer the real one than the gap without."], "structure": {"cell": {"a": 3.977, "b": 13.067, "c": 10.241}, "sites": [["Na", "4c", 0, 0.2482, 0.25], ["Pb", "4a", 0, 0, 0], ["Cl", "4c", 0, 0.8988, 0.25], ["Cl", "8f", 0, 0.3525, 0.5768]], "relaxed_in": "r²SCAN+rVV10", "starting_structure": "a guess, made by putting other elements into another crystal's structure, and relaxing or resizing it with learned potentials"}, "values": {"filled_shells": {"Pb 6s": {"electrons_per_atom": 2.0, "centre_eV": -6.05, "lower_mark_eV": -7.8, "upper_mark_eV": -0.5}, "Pb 6p": {"electrons_per_atom": 1.3, "centre_eV": null, "lower_mark_eV": null, "upper_mark_eV": -2.2}, "Cl 3p": {"electrons_per_atom": 5.6, "centre_eV": -2.03, "lower_mark_eV": -3.3, "upper_mark_eV": -0.9}}, "shares_within_0.3_eV_of_the_valence_band_top_percent": {"Cl 3p": 77, "Pb 6s": 22, "the rest": 1}, "shares_within_0.3_eV_of_the_conduction_band_bottom_percent": {"Pb 6p": 70, "Cl 3p": 8, "the rest": 22}, "shares_of_the_highest_filled_state_percent": {"Cl 3p": 77, "Pb 6s": 22}, "shares_of_the_lowest_empty_state_percent": {"Pb 6p": 67, "Cl 3p": 4, "the rest": 30}}, "ground_state": {"method": "r²SCAN+rVV10", "program": "our DFT code", "energy_above_hull_meV_per_atom": 70, "magnetic_order": "none"}, "notes_on_the_results": {"notes": ["Part of Pb 6p lies far down, among the s bands, which pull its lower mark down to −14.3 eV, and can pull its centre too, which comes out at −4.65 eV, so neither is given as a value.", "The remaining notes are on the crystal's structure and ground state.", "Another structure of this formula, one from OQMD in space group R3c, lies 28 meV per atom below the crystal."]}, "run_times": {"this_property": ["Our DFT code, r²SCAN+rVV10 single point with density of states (10 atoms, 147 k-points, 1,350-point k-mesh for the density of states): 36 s on 16 vCPUs (Intel Xeon)."]}}